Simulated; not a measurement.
{"property": "core-level binding energies and their shifts (XPS)", "surface": "bare Mo(110)", "species": "NbCl5 (niobium pentachloride), after a reaction on the surface. It is split into Cl2Nb (bonded to the surface's Mo) and 3 × Cl (bonded to the surface's Mo). Within the adsorbate 3 Nb–Cl bonds opened.", "structure_from": "r²SCAN+rVV10 in our DFT code relaxed it, after a search with a learned potential. That search was for the whole adsorbate and met this product on the way, so other products may lie lower, and the barrier to it wasn't calculated. In that functional it lies at -6.65 eV from the clean slab and the free adsorbate.", "series": ["Core levels of the products of the adsorption of the compounds MCl5 on bare Mo(110), changing the central atom M", "Core levels of the products of the adsorption of NbCl5 on the close-packed faces of bare metals, changing the metal", "Core levels of the products of the adsorption of NbCl5 on the metals, nitrides and oxides that meet in selective deposition, changing the surface"], "slab": "The slab was cut from the bulk crystal, with 4 atomic layers. The lowest 2 are held at the bulk's places. Here its cell has 64 Mo, Nb and 5 Cl in all, on 1.12 nm², which makes 0.89 of the added species per nm².", "definition": "A binding energy is the energy that takes one electron out of that atom's core shell, with the other electrons relaxed and the nuclei held, as in the main line of an X-ray photoelectron spectrum (XPS). It counts from the Fermi level. For a shift from a gas, the clean face's work function is added. A shift is this line less the other, so that a positive one is a higher binding energy. Its initial-state part is the change in the depth of the shell's Kohn–Sham level without a hole, and its final-state part is the rest, which is negative where the hole is better screened. Satellites, multiplets and vibrations are left out.", "method": "Plane-wave PAW DFT in VASP 6.6.1, in r²SCAN, RPBE and PBEsol, all on that one structure, with a cutoff of 450 eV, real-space projectors, Gaussian smearing of 0.15 eV, a Γ-centred 3×3 mesh, and the Coulomb kernel cut off across the vacuum. The PAW files are Mo_sv, Nb_sv and Cl_GW. Each energy is the difference of two self-consistent total energies, with and without the hole (ΔSCF). The hole is spherical and has no spin, and the rest of the core is frozen. The runs have no spin. The electron goes to the Fermi level. Our own classical correction, for a charge and its mirror image with the calculated dipole, takes out the repulsion of the hole's periodic images. Charges are Bader's, from critic2, and count the hole's own. They're only a rough guide to a shift, since a hole makes its atom's basin swell, and the border between two atoms of one element moves easily. So a species' gain of Bader electrons overstates what the hole draws from the slab, most of all where its atom is bonded to the surface. A bond here is a distance within about 0.4 Å of the sum of two covalent radii.", "scale": "The calculation gives only differences, so each functional is made to match one measured line of each element, which no shift depends on: Nb 3d5/2 at 202.3 eV from the Fermi level in niobium (as given by the X-Ray Data Booklet); Cl 2p3/2 at 207.39 eV in HCl gas (as given by Beach, 1985); Mo 3d5/2 at 227.9 eV from the Fermi level in molybdenum (as given by the X-Ray Data Booklet).", "known_errors": "Our lab check was on faces of metals, clean and with atoms or small molecules. r²SCAN missed 19 measured shifts of the substrate's own top atoms by 0.07 eV on average, or 20% of their mean size (RPBE by 0.06 eV and PBEsol by 0.06 eV), and by 0.1 at most, and had the right sign in 15 of the 15 of 0.2 eV or more. It missed 34 binding energies by 0.20 eV on average, or 0.05% (RPBE by 0.26 eV and PBEsol by 0.27 eV), and by 0.7 at most. In a change of those from one species or surface to another it missed by 0.29 eV, or 23% of the changes' mean size. That met our own marks. It had no case like this one, with such a species on this sort of substrate, so these values' errors may be larger. A transition metal's own line in a compound is less sure: r²SCAN missed 6 measured shifts of Ti, Cr, Fe and Co between gases by 0.45 eV on average, or 18% (HSE06 by 0.30 eV). The scale of Nb is set in a metallic crystal, and carries over to other materials less well. On such scales r²SCAN's binding energies of gases were off from measurements by -0.1 to +0.1 eV for Sn, -1.2 to -0.3 eV for Ti, -1.1 to -0.3 eV for Cr, +0.3 to +0.4 eV for Fe and +0.2 to +0.9 eV for Co (at most 0.3%), and no other element was tested. A distance between such a line and another element's has that error too, and shifts between like compounds should be surer. On the molecules by which we chose the PAW files, r²SCAN's shifts differed on average from those of all-electron PySCF, whose whole core relaxes, by 0.12 eV for Nb (5%; 2 molecules; 0.08 eV in the final-state part alone), 0.09 eV for Cl (3%; 7 molecules; 0.03 eV in the final-state part alone) and 0.17 eV for Mo (3%; 4 molecules; 0.04 eV in the final-state part alone). In tests on Al, Cu or Ru, a line moved by 0.02 eV on average and 0.07 at most with the holes twice as far apart, at the same coverage (6 holes, in PBEsol); by 0.01 eV on average and 0.02 at most with a finer k-mesh (6 holes, in PBEsol); by 0.04 eV on average and 0.14 at most with a cutoff of 600 eV and exact projectors (6 holes, in r²SCAN). At the top of a tall species the holes' distance moved one by 0.11 eV. No thicker slab of a metal was tested. No shift of a surface species from a free molecule was checked against measurements, and such a one also has the error of the face's vacuum level. The lines are for this coverage, and include the field of the species in the other cells. In three PBEsol tests outside metals, a quarter of the coverage moved a line by 0.14 to 0.37 eV, or 14 to 27% of the species' change to the vacuum level. A line also depends on its structure: bonds 0.02 Å shorter moved one molecule's Hf 4f by 0.22 eV.", "substrate": {"about": "Its own lines are of a hole in a supercell of 64 atoms of the bulk crystal, at the slab's calculated lattice. The scales' crystals have lattices of their own, so even a pure metal's line can differ a little from the one that sets its scale.", "binding_energy_eV": {"Mo 3d5/2": {"r²SCAN": 227.9, "RPBE": 227.9, "PBEsol": 227.9}}, "clean_face's_work_function_eV": {"r²SCAN": 4.63, "RPBE": 4.45, "PBEsol": 4.74}, "work_function_with_the_species_in_r²SCAN_eV": 4.25}, "lines": [{"line": "Nb 3d5/2", "atom": "Nb1", "which_is": "Nb in Cl2Nb, bonded to 2 Cl, and to 4 Mo of the surface", "atoms_like_it_with_itself": 1, "bond_lengths_ang": {"Cl": [2.4, 2.43], "surface Mo": [2.56, 2.58, 2.9, 2.98]}, "height_over_the_clean_face's_outermost_heavy_atom_ang": 2.1, "binding_energy_eV": {"r²SCAN": 203.41, "RPBE": 203.28, "PBEsol": 203.28}, "shifts": [{"from": "free NbCl5's Nb bonded to 5 Cl", "eV": {"r²SCAN": -6.67, "RPBE": -6.45, "PBEsol": -6.12}, "initial-state_part_in_r²SCAN_eV": -3.34, "final-state_part_in_r²SCAN_eV": -3.33}], "in_r²SCAN": {"bader_charge_without_and_with_the_hole_e": [1.01, 0.59], "species'_gain_of_bader_electrons_with_the_hole": 1.34, "correction_for_the_hole's_images_already_included_eV": 0.0}}, {"line": "Cl 2p3/2", "atom": "Cl2", "which_is": "Cl, bonded to 3 Mo of the surface", "atoms_like_it_with_itself": 3, "bond_lengths_ang": {"surface Mo": [2.49, 2.53, 2.63]}, "height_over_the_clean_face's_outermost_heavy_atom_ang": 1.9, "binding_energy_eV": {"r²SCAN": 199.4, "RPBE": 199.42, "PBEsol": 199.46}, "shifts": [{"from": "free NbCl5's Cl bonded to Nb (the mean of 5 such atoms, at 205.83 eV in r²SCAN, which lie from 205.43 to 206.10)", "eV": {"r²SCAN": -1.79, "RPBE": -1.85, "PBEsol": -1.63}, "initial-state_part_in_r²SCAN_eV": 0.73, "final-state_part_in_r²SCAN_eV": -2.52}], "in_r²SCAN": {"bader_charge_without_and_with_the_hole_e": [-0.66, -0.13], "species'_gain_of_bader_electrons_with_the_hole": 0.58, "range_of_the_like_atoms'_initial-state_shifts_from_this_one_eV": [-0.13, 0.03], "correction_for_the_hole's_images_already_included_eV": 0.0}}, {"line": "Cl 2p3/2", "atom": "Cl3", "which_is": "Cl in Cl2Nb, bonded to Nb, and to Mo of the surface", "atoms_like_it_with_itself": 2, "bond_lengths_ang": {"Nb": [2.4], "surface Mo": [2.6]}, "height_over_the_clean_face's_outermost_heavy_atom_ang": 2.7, "binding_energy_eV": {"r²SCAN": 199.01, "RPBE": 199.02, "PBEsol": 199.05}, "shifts": [{"from": "free NbCl5's Cl bonded to Nb (the mean of 5 such atoms, at 205.83 eV in r²SCAN, which lie from 205.43 to 206.10)", "eV": {"r²SCAN": -2.19, "RPBE": -2.26, "PBEsol": -2.04}, "initial-state_part_in_r²SCAN_eV": -0.02, "final-state_part_in_r²SCAN_eV": -2.17}], "in_r²SCAN": {"bader_charge_without_and_with_the_hole_e": [-0.64, -0.07], "species'_gain_of_bader_electrons_with_the_hole": 0.74, "range_of_the_like_atoms'_initial-state_shifts_from_this_one_eV": [0.0, 0.09], "correction_for_the_hole's_images_already_included_eV": -0.01}}, {"line": "Mo 3d5/2", "atom": "Mo4", "which_is": "surface Mo bonded to 10 Mo, and to Nb and Cl of the species", "atoms_like_it_with_itself": 4, "bond_lengths_ang": {"Mo": "2.63 to 3.18", "species Nb": [2.58], "species Cl": [2.62]}, "height_over_the_clean_face's_outermost_heavy_atom_ang": 0.1, "binding_energy_eV": {"r²SCAN": 227.75, "RPBE": 227.74, "PBEsol": 227.74}, "shifts": [{"from": "the substrate's own line", "eV": {"r²SCAN": -0.15, "RPBE": -0.16, "PBEsol": -0.16}, "initial-state_part_in_r²SCAN_eV": -0.12, "final-state_part_in_r²SCAN_eV": -0.03}], "in_r²SCAN": {"bader_charge_without_and_with_the_hole_e": [0.08, -0.37], "range_of_the_like_atoms'_initial-state_shifts_from_this_one_eV": [-0.02, 0.29], "correction_for_the_hole's_images_already_included_eV": 0.0}}, {"line": "Mo 3d5/2", "atom": "Mo5", "which_is": "surface Mo bonded to 10 Mo, and to Cl of the species", "atoms_like_it_with_itself": 7, "bond_lengths_ang": {"Mo": "2.56 to 3.15", "species Cl": [2.53]}, "height_over_the_clean_face's_outermost_heavy_atom_ang": 0.0, "binding_energy_eV": {"r²SCAN": 227.75, "RPBE": 227.73, "PBEsol": 227.74}, "shifts": [{"from": "the substrate's own line", "eV": {"r²SCAN": -0.15, "RPBE": -0.17, "PBEsol": -0.16}, "initial-state_part_in_r²SCAN_eV": -0.01, "final-state_part_in_r²SCAN_eV": -0.14}], "in_r²SCAN": {"bader_charge_without_and_with_the_hole_e": [0.14, -0.29], "range_of_the_like_atoms'_initial-state_shifts_from_this_one_eV": [-0.09, 0.03], "correction_for_the_hole's_images_already_included_eV": 0.0}}], "agreement_of_the_functionals": {"shifts_whose_sign_they_agree_on": 5, "shifts_whose_sign_they_disagree_on": 0, "their_mean_span": "0.20 eV, or 9% of the shifts' mean size"}, "clean_face's_top_atoms'_binding_energies_in_r²SCAN_eV": ["Mo bonded to 10 Mo, 0.0 Å deep: 227.71", "Mo bonded to 14 Mo, 2.1 Å deep: 228.03"], "structure": {"about": "In Å, with z along the outward normal. The atoms with lines are numbered, and the rest of the species and the slab's nearest atoms follow.", "cell_ang": [[10.891, 0.0, 0.0], [-3.63, 10.268, 0.0], [0.0, 0.0, 20.0]], "atoms": ["Nb1 0.00 0.00 0.00", "Cl2 2.61 2.15 -0.17", "Cl3 1.94 -1.25 0.64", "Mo4 -0.80 -1.39 -2.02", "Mo5 2.79 3.78 -2.09", "Cl -2.41 -2.33 -0.17", "Cl 4.41 -3.13 -0.18", "Cl -2.02 1.23 0.54", "Mo 5.62 -4.05 -2.10", "Mo 3.83 1.12 -2.07", "Mo -3.62 -1.33 -2.12", "Mo -2.59 -3.97 -2.09", "Mo 0.99 1.23 -2.02", "Mo -1.72 1.21 -2.00", "Mo 2.81 -3.90 -2.04", "Mo 4.59 -1.36 -2.06", "Mo 1.82 -1.33 -1.95", "Mo 1.94 2.49 -4.25", "Mo 3.74 5.04 -4.27", "Mo 0.10 -0.09 -4.25", "Mo -1.74 -2.69 -4.25", "Mo 0.02 3.79 -2.13", "Mo 5.57 3.79 -2.13", "Mo 0.19 -3.98 -2.09", "Mo 1.00 5.04 -4.22", "Mo 1.00 -2.66 -4.21", "Mo 4.63 2.47 -4.23", "Mo -2.62 -0.11 -4.22", "Mo 6.45 1.19 -2.11"]}, "run_times": ["the ground state of a slab in VASP, in PBEsol and then RPBE and then r²SCAN (70 atoms): 2,503 s on 16 vCPUs (AMD EPYC).", "a core hole of a slab in VASP, in PBEsol and then RPBE and then r²SCAN, 5 runs (70 atoms): 2,925 to 3,106 s each on 16 vCPUs (AMD EPYC)."]}